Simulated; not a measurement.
{"formula": "BaMn2As2", "space_group": "I4/mmm", "property": "band gap", "method": {"name": "HSE06, without phonons or spin–orbit coupling", "program": "dft", "known_error": "In our tests on 44 magnetic insulators of 3d metals, HSE06 missed the measured gap, mostly an edge of absorption, by 0.7 eV on average, and was usually too wide."}, "notes": ["HSE06's band edges were sought on its k-mesh, at points where the ground state's bands lie at or near their edges, and where its own levels pointed to a narrower gap. So a place that symmetry doesn't fix is usually taken from those bands, and is only rough.", "HSE06 can hold up moments and open a false gap in a compound that is really a metal, as many with one d electron or a mixed valence are.", "Coordinates of k are in the reciprocal axes of the conventional cell.", "The remaining notes are on the crystal's structure and ground state.", "r²SCAN can choose the wrong magnetic order, or give one to a crystal that really has none."], "values": {"band_gap_eV": 1.05, "gap_type": "indirect", "valence_top_at": "Γ", "conduction_bottom_at": "near k = (0, 0, 0.88)", "least_direct_gap_eV": 1.33, "least_direct_gap_at": "near k = (0, 0, 0.88)"}, "measured": ["Measured: band gap 0.86 eV (single crystal, infrared transmission)."], "structure": {"cell": {"a": 4.163, "c": 13.487}, "sites": [["Ba", "2a", 0, 0, 0], ["Mn", "4d", 0, 0.5, 0.25], ["As", "4e", 0, 0, 0.3593]], "relaxed_in": "r²SCAN", "starting_structure": "a calculated one from the Materials Project"}, "ground_state": {"method": "r²SCAN", "program": "dft", "energy_above_hull_meV_per_atom": 0, "band_gap_eV": 0.59, "magnetic_order": "antiferromagnetic"}, "run_times": {"this_property": ["HSE06 single point with band energies, 2 runs (5 atoms, 75 k-points, bands at 2 k-points, spin-polarised): 41 s to 1.8 min each on 16 vCPUs.", "HSE06 single point (5 atoms, 75 k-points, spin-polarised): 18 s on 16 vCPUs (AMD EPYC).", "Together these used 44 vCPU-minutes."]}}